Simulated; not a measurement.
{"formula": "YScO3", "space_group": "Pnma", "property": "core-level binding energy in X-ray photoemission", "of": {"line": "O 1s"}, "method": {"name": "HSE06 without the valence electrons' spin–orbit coupling, with a core electron taken out of one atom in a supercell of 80 atoms, and the valence electrons relaxed (ΔSCF)", "program": "dft", "known_error": "In our tests without moments, this calculation in HSE06 missed 25 measured lines of B to Ti by 0.45 eV on average, mostly on the low side."}, "notes": ["The hole leaves the supercell charged. The DFT code adds 0.48 eV for its periodic images, with the electrons' permittivity of 4.2 to 4.4 that it gives in r²SCAN.", "Counted from the valence band's top, an energy tells as much of that top as of the atom's charge, and a spectrum that is counted from the Fermi level would lie higher.", "The sites of O are numbered as the structure lists them, and a value without a site is the mean over its atoms.", "The energies are the calculation's own, with no measured line to set their scale. In the supercell, the DFT code's search for a lower state of the electrons was off. Satellites, vibrations and surfaces are left out.", "The remaining notes are on the crystal's structure and ground state.", "The gap in r²SCAN is typically 20 to 30% too narrow, by our tests."], "values": {"binding_energy_from_the_valence_band_top_eV": 526.14, "binding_energy_from_the_valence_band_top_by_site_eV": {"O1": 526.12, "O2": 526.16}, "counted_from": "the valence band's top"}, "structure": {"cell": {"a": 5.712, "b": 7.911, "c": 5.421}, "sites": [["Y", "4c", 0.0631, 0.25, 0.4803], ["Sc", "4a", 0, 0, 0], ["O", "4c", 0.4433, 0.25, 0.6292], ["O", "8d", 0.1939, 0.5677, 0.691]], "relaxed_in": "r²SCAN", "starting_structure": "a calculated one from the Materials Project"}, "ground_state": {"method": "r²SCAN", "program": "dft", "energy_above_hull_meV_per_atom": 15, "magnetic_order": "none"}, "notes_on_the_results": {"notes": ["The same calculation in plain r²SCAN gives a mean of 527.53 eV. Part of that difference is the core's own, and alike in all of the element's crystals."]}, "run_times": {"this_property": ["HSE06 single point (20 atoms, 32 k-points): 24 s on 16 vCPUs (AMD EPYC).", "r²SCAN DFPT permittivity and Born charges with their ground state (20 atoms, 36 k-points, further k-points of its own for the field's response): 10 s on 16 vCPUs (AMD EPYC).", "pydefect, image-charge correction: 1 s on 4 vCPUs (AMD EPYC).", "HSE06 ΔSCF core-level binding energy from a ground state and a spin-polarised core-hole run, 2 runs (80 atoms, 8 k-points): 22 to 40 min each on 32 vCPUs (AMD EPYC).", "r²SCAN single point (20 atoms, 32 k-points): 9 s on 4 vCPUs (AMD EPYC).", "r²SCAN ΔSCF core-level binding energy from a ground state and a spin-polarised core-hole run, 2 runs (80 atoms, 8 k-points): 94 s to 1.7 min each on 16 vCPUs (AMD EPYC).", "Together these used 34 vCPU-hours."]}}